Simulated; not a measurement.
{"formula": "La10Sn3Te3", "space_group": "P-62m", "property": "a calculation that gave no result", "of": {"calculation": "magnetocrystalline anisotropy", "settings": {"functional": "r2SCAN", "self-consistent": false}}, "method": {"name": "magnetocrystalline anisotropy, for the crystal as relaxed in r²SCAN", "program": "dft"}, "caution": "The crystal's structure or ground state is in some doubt; see the notes after the results.", "structure": {"cell": {"a": 9.608, "c": 6.684}, "sites": [["La", "3f", 0.2539, 0, 0], ["La", "3g", 0.7466, 0, 0.5], ["La", "4h", "1/3", "2/3", 0.2502], ["Sn", "3f", 0.6159, 0, 0], ["Te", "3g", 0.3827, 0, 0.5]], "relaxed_in": "r²SCAN", "starting_structure": "a calculated one from the Alexandria database"}, "ground_state": {"method": "r²SCAN", "program": "dft", "energy_above_hull_meV_per_atom": 23, "magnetic_order": "ferromagnetic"}, "notes_on_the_results": {"notes": ["The anisotropy is not settled, since the spins' response to spin–orbit coupling could not be solved.", "The remaining notes are on the crystal's structure and ground state.", "DFT often gives a metal weak moments that the real one lacks, so this one's may not be real."]}, "run_times": {"this_calculation": ["r²SCAN single point with force-theorem magnetic anisotropy, stopped by an error (16 atoms, 96 k-points, spin-polarised): 3.1 min on 16 vCPUs (AMD EPYC)."]}}